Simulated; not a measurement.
{"formula": "Ba2BiSbO6", "space_group": "R-3", "property": "point defect", "of": {"defect": "O vacancy"}, "method": {"name": "DD-RSH-CAM supercell at one k-point, with the atoms held where r²SCAN left them after a search in PBEsol, and corrected for its size", "program": "Our DFT code for the hybrid's energies, with VASP 6.6.1 for the search and the defect's orbitals, our DFT code for the band gap and the permittivities, and pydefect 0.10.1 for the correction", "known_error": "Seven anion vacancies' levels were 0.2 eV from measured ones on average. Those checks against measurement, and any on this hybrid's levels in the notes, took its energies from VASP, and weren't repeated with our DFT code's, which are used here."}, "notes": ["Charges from +2 to −2 were calculated, in a supercell of 60 atoms whose images lie 10.4 Å apart. There, at one mean-value k-point, away from Γ, VASP relaxed 13 defect structures with PBEsol, and then, with r²SCAN, the best at each charge that the defect held. A relaxation stops, often at its first step in the second functional, once it is predicted to gain under 4 meV more in the first or 8 meV in the second, and that gain is counted. One that runs out of steps may have up to 50 meV left. The size correction (after Kumagai and Oba) uses a static permittivity of 29 to 35 by axis.", "In our tests on nine oxides of Zn, Cd or main-group metals, DD-RSH-CAM's gap was always wider than the measured one, by 0.7 eV on average. So this gap may be too wide, and levels may lie nearer one edge or both than is given.", "The remaining notes are on the crystal's structure and ground state.", "With spin–orbit coupling a gap in r²SCAN is usually too narrow, so it needn't be nearer the real one than the gap without."], "caution": "Some of these results are doubtful; see the notes after them.", "values": {"host_band_gap_eV": 3.54, "stable_charges": [2, 0, -2], "transition_levels": [{"charges": "+2/0", "above_valence_band_eV": 1.89, "below_conduction_band_eV": 1.65}, {"charges": "0/-2", "above_valence_band_eV": 2.83, "below_conduction_band_eV": 0.7}]}, "structure": {"cell": {"a": 6.08, "c": 14.73}, "sites": [["Ba", "6c", 0, 0, 0.251], ["Bi", "3a", 0, 0, 0], ["Sb", "3b", 0, 0, 0.5], ["O", "18f", 0.027, 0.4679, 0.2448]], "relaxed_in": "r²SCAN", "starting_structure": "a measured one from the Crystallography Open Database"}, "ground_state": {"method": "r²SCAN", "program": "our DFT code", "energy_above_hull_meV_per_atom": 0, "magnetic_order": "none"}, "notes_on_the_results": {"notes": ["VASP then ran DD-RSH-CAM on five of the defect's structures and on the perfect cell, with the atoms held. Those are the states that were stable in r²SCAN or might become so, and the hybrid hasn't tested any other charge. The valence-band top is the perfect cell's highest level, moved by r²SCAN's step from its k-point to the true top, and the gap of 3.5 eV is DD-RSH-CAM's by our DFT code. These values leave out spin–orbit coupling, which narrows the ground state's gap by 0.27 eV. DD-RSH-CAM's share of exact exchange falls from 100% at short range to 20% at long range, which is the inverse of the crystal's electronic permittivity, and is half way between at 0.4 Å. Our DFT code then ran each of VASP's DD-RSH-CAM supercells again, with its own PAW files, starting from VASP's spins, and sought no other spin. The hybrid's energies and forces, the potentials for its size corrections and the perfect cell's levels are all our DFT code's. VASP's runs give only the shapes and heights of the defect's orbitals, which decide whether a state counts, and the atoms' shares of the spin.", "As the Fermi level rises through the gap, the defect's charge goes from +2 to 0, then −2. (+2/0) lies 1.89 eV above the valence-band top and 1.65 eV below the conduction-band bottom. It takes more than one electron at once (negative U), and there the charge +1 lies 0.28 eV higher. (0/−2) lies 2.83 eV above the valence-band top and 0.70 eV below the conduction-band bottom. It takes more than one electron at once (negative U), and there the charge −1 lies 0.17 eV higher.", "Counting from the valence-band top, the study from r²SCAN's energies, in HSE06's gap of 2.9 eV, has (+2/0) at 1.45 eV; (0/−2) at 2.56 eV. That puts (+2/0) 1.41 eV and (0/−2) 0.30 eV below HSE06's conduction-band bottom.", "At a charge of +2, its nearest Sb (at first 2.00 Å away) moves about 0.05 Å outwards, and its nearest Bi (at first 2.32 Å away) moves by under 0.05 Å on average. At a charge of 0, its nearest Sb (at first 2.00 Å away) moves about 0.15 Å inwards, and its nearest Bi (at first 2.32 Å away) moves by under 0.05 Å on average. At a charge of −2, its nearest Sb (at first 2.00 Å away) moves about 0.15 Å inwards, and its nearest Bi (at first 2.32 Å away) moves about 0.25 Å inwards.", "At a charge of −2, DD-RSH-CAM leaves a force of 1.3 eV/Å, net of any in the perfect cell, on an atom, so that state might gain up to some tenths of an eV by relaxing.", "The remaining notes are on the crystal's structure and ground state.", "Without spin–orbit coupling, a wide gap in r²SCAN of an oxide of Bi is typically within about 10% of the measured edge of absorption."]}, "run_times": {"this_property": ["Our DFT code, r²SCAN DFPT permittivity and Born charges with their ground state (10 atoms, 4×4×4 k-mesh, further k-points of its own for the field's response): 25 s on 16 vCPUs (AMD EPYC).", "Our DFT code, RPA@r²SCAN dielectric matrix at one q-point with its ground state (10 atoms, 4 k-points, 656 empty bands, 150 eV screening cutoff): 10 s on 16 vCPUs (AMD EPYC).", "Our DFT code, DD-RSH-CAM single point (10 atoms, 4×4×4 k-mesh): 32 s on 16 vCPUs (AMD EPYC).", "Our DFT code, DD-RSH-CAM's screened stand-in single point with band energies (10 atoms, 4×4×4 k-mesh, bands at 2 k-points): 50 s on 16 vCPUs (AMD EPYC).", "Our DFT code, r²SCAN single point (10 atoms, 4×4×4 k-mesh): 6 s on 4 vCPUs (AMD EPYC).", "Our DFT code, HSE06 single point with band energies (10 atoms, 4×4×4 k-mesh, bands at 2 k-points): 34 s on 16 vCPUs (AMD EPYC).", "Our DFT code, r²SCAN single point with band energies (10 atoms, 5×5×5 k-mesh, bands at 4 k-points): 9 s on 4 vCPUs (AMD EPYC).", "Our DFT code, r²SCAN DFPT Γ-point phonons, permittivity and Born charges with their ground state (10 atoms, 4×4×4 k-mesh, further k-points of its own for the field's response): 26 s on 16 vCPUs (AMD EPYC).", "pydefect, finite-size charge corrections, 22 runs: 2 to 3 s each on 4 vCPUs, summing to 47 s.", "Our DFT code, DD-RSH-CAM single point of a supercell, 6 runs (1 k-point): from 2.7 min (59 atoms) to 15 min (59 atoms, spin-polarised) on 4 vCPUs (Intel Xeon), summing to 38 min.", "Its runs, timed or not, include those on the perfect crystal, and the semilocal search for the defect's structures."]}}